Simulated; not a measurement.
{"formula": "InBi", "space_group": "P6_3/m", "property": "Bader charges", "method": {"name": "r²SCAN+rVV10, with Bader's analysis of the density", "program": "our DFT code", "known_error": "In our tests on over 100 crystals, our DFT code's and VASP's mean charges of an element differed by 0.01 e in the median, and by about 0.3 e at most, in perchlorates, where our DFT code's match a calculation with all the electrons."}, "notes": ["A Bader charge is not an oxidation state: in a salt it's usually smaller, and in an alloy it also counts how the atoms share the space.", "Our own script averages the atoms' charges, and gives any maximum of the density on a bond between two like atoms of a non-metal or metalloid to those atoms.", "Electrons between the atoms, as in an electride, count as an atom's unless the density has a maximum there.", "The values leave out spin–orbit coupling."], "caution": "The crystal's structure or ground state is in some doubt; see the notes after the results.", "values": {"mean_charges_e": {"In": 0.09, "Bi": -0.09}, "mean_basin_volumes_Å3": {"In": 26.8, "Bi": 36.1}}, "structure": {"cell": {"a": 9.851, "c": 4.492}, "sites": [["In", "6h", 0.1291, 0.2476, 0.25], ["Bi", "6h", 0.4912, 0.3846, 0.25]], "relaxed_in": "r²SCAN+rVV10", "starting_structure": "a calculated one from the Alexandria database"}, "ground_state": {"method": "r²SCAN+rVV10", "program": "our DFT code", "energy_above_hull_meV_per_atom": 133, "magnetic_order": "none"}, "notes_on_the_results": {"notes": ["The remaining notes are on the crystal's structure and ground state.", "The crystal lies 133 meV per atom above another structure of this formula, one from the Materials Project in space group F-43m.", "Another structure of this formula, a measured one (COD 9008957) in space group P4/nmm, lies 120 meV per atom below the crystal."]}, "run_times": {"this_property": ["Our DFT code, r²SCAN+rVV10 single point with Bader charges (12 atoms, 275 k-points): 11 s on 16 vCPUs (AMD EPYC)."]}}